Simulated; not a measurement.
{"formula": "RaGdAuSe3", "space_group": "Cmcm", "property": "Mössbauer parameters", "of": {"nucleus": "197Au"}, "method": {"name": "r²SCAN+rVV10", "program": "dft", "known_error": "Those of linear gold(I) were 11 to 38% too small, and those of square-planar gold(III) up to 1.9 mm/s off, most of all where the measured one is near zero. These runs use the DFT code's usual PAW data, as the ground state did."}, "notes": ["The hyperfine field rests on the calculated magnetic order, leaves out its orbital and dipolar parts, which can be as large, and isn't given as a value. It has hardly been tested at this nucleus, and may be several times off.", "Spin–orbit coupling is left out, which can move the gradients at and beside Gd and Au. In our tests it moved some heavy elements' by next to nothing, and Bi's in Bi₂Se₃ by over half.", "The gradients are those of the magnetic state, whose order, uneven filling of the orbitals or slight distortion can give a site a gradient or an asymmetry that the structure's symmetry forbids.", "The remaining notes are on the crystal's structure and ground state.", "Nearly all the compounds of Ra from which the hull is built are copies of like elements' compounds, so a missing competing phase is likelier than usual.", "The gap in r²SCAN+rVV10 is typically 20 to 30% too narrow, by our tests.", "r²SCAN+rVV10 can choose the wrong magnetic order, or give one to a crystal that really has none."], "structure": {"cell": {"a": 4.272, "b": 14.402, "c": 10.761}, "sites": [["Ra", "4c", 0, 0.2502, 0.25], ["Gd", "4a", 0, 0, 0], ["Au", "4c", 0, 0.5378, 0.25], ["Se", "4c", 0, 0.926, 0.25], ["Se", "8f", 0, 0.3639, 0.5481]], "relaxed_in": "r²SCAN+rVV10", "starting_structure": "a guess, made by putting other elements into another crystal's structure, with its cell estimated from like compounds, by learned potentials and a fit to DFT's volumes"}, "values": {"sites": {"Au": {"isomer_shift_mm_per_s": null, "quadrupole_splitting_mm_per_s": -0.97, "Vzz_1e21_V_per_m2": -8.45, "asymmetry": 0.71, "Vzz_axis": "along c", "contact_hyperfine_field_T": null}}}, "ground_state": {"method": "r²SCAN+rVV10", "program": "dft", "energy_above_hull_meV_per_atom": 0, "magnetic_order": "antiferromagnetic"}, "notes_on_the_results": {"notes": ["The parameters are for atoms at rest. Velocities are for the γ ray of 77.3 keV. The splitting has the sign of eQVzz, for the ground level's tabulated quadrupole moment Q of +547 mb (Stone, IAEA, INDC(NDS)-0833, 2021).", "At Au the isomer shift comes out as −1.16 mm/s.", "At Au the calculation gives a contact hyperfine field of size 0.0 to 0.2 T.", "By Löwdin's projections in the DFT code, Au's d orbitals hold 9.73 electrons, and dxy + dx²−y² − (dxz + dyz)/2 − dz² is +0.03, with z along the axis of Vzz. These counts move charge from anions to cations, so they compare only between sites with like neighbours, and to about 0.03 electron. A positive imbalance makes Vzz more positive, but uneven p orbitals, which aren't counted, often outweigh it.", "The isomer shift is against a source in Pt, from the density at the nucleus by a straight line that is fitted to the measured shifts of 12 sites. It misses those by nearly a fifth of their range, so the shift isn't given as a value."]}, "run_times": {"this_property": ["r²SCAN+rVV10 single point with electric field gradients (24 atoms, 96 k-points, spin-polarised): 6.0 min on 16 vCPUs (Intel Xeon).", "r²SCAN+rVV10 single point (24 atoms, 96 k-points, spin-polarised): 3.9 min on 16 vCPUs (AMD EPYC).", "Together these used 2.6 vCPU-hours."]}}